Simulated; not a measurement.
{"formula": "Ba3MnSb2O9", "space_group": "C2/c", "property": "magnetic ground state among collinear orders", "method": {"name": "r²SCAN+U (U = 1.7 eV on Mn)", "program": "dft", "known_error": "On oxides and halides with a U in our tests, it told rightly whether a magnet has a net moment or is an antiferromagnet in 158 of 184, missed measured ordered moments by 0.3 μB on average, and gave an order to 10 of 11 that really have none. Its competing phases and elements may have used one too. Put on one zero, their energies agreed within 0.13 meV per atom in nine of ten, but about one magnetic run in fifty ended in another state."}, "notes": ["The moments are spins alone, and a site's is that within a sphere whose radius is about 0.4 of its atom's shortest bond.", "The values with spin–orbit coupling rest on a further run, with no atom moved and the spins started along c. All the others leave it out.", "In our tests on oxides of divalent Mn or Ni, the gap in r²SCAN with a U was mostly too narrow, by up to 1.8 eV."], "caution": "Some of these results are doubtful; see the notes after them.", "values": {"magnetic_order": "antiferromagnetic", "kind_of_order_is_decided_in_this_method": true, "net_moment_μB_per_formula_unit": 0.0, "site_moments_μB": {"Mn": [4.21, -4.21]}, "with_spin_orbit": {"sizes_of_spin_moments_μB": {"Mn": 4.21}}, "without_it_on_the_same_k_points": {"sizes_of_spin_moments_μB": {"Mn": 4.21}}, "list_of_orders": [{"order": "the ground state's order (spins opposed in 2/3 of the Mn–Mn pairs at 5.91 Å and all at 7.31 Å)", "energy_meV_per_magnetic_atom": -12.6}, {"order": "spins opposed in 2/3 of the Mn–Mn pairs at 5.91 Å and half at 7.31 Å", "energy_meV_per_magnetic_atom": -12.6}, {"order": "spins opposed in 2/3 of the Mn–Mn pairs at 5.91 Å and none at 7.31 Å", "energy_meV_per_magnetic_atom": -12.3}, {"order": "spins opposed in none of the Mn–Mn pairs at 5.91 Å and all at 7.31 Å", "energy_meV_per_magnetic_atom": -0.6}, {"order": "parallel spins", "energy_meV_per_magnetic_atom": 0}]}, "structure": {"cell": {"a": 5.917, "b": 10.242, "c": 14.63, "beta": 90.76}, "sites": [["Ba", "4e", 0, 0.0014, 0.25], ["Ba", "8f", 0.0052, 0.333, 0.5889], ["Mn", "4a", 0, 0, 0], ["Sb", "8f", 0.0087, 0.3337, 0.1526], ["O", "4e", 0, 0.4813, 0.25], ["O", "8f", 0.0188, 0.171, 0.0858], ["O", "8f", 0.2245, 0.4144, 0.4219], ["O", "8f", 0.2209, 0.2602, 0.2555], ["O", "8f", 0.2382, 0.0855, 0.9076]], "relaxed_in": "r²SCAN+U (U = 1.7 eV on Mn)", "starting_structure": "a calculated one from the Materials Project"}, "measured": ["The measured magnetic order is antiferromagnetic, in a 120° pattern, at 5 K, by neutron diffraction, on a single crystal (Shu et al., arXiv:2306.05802, 2023).", "A real order can be non-collinear, or repeat over a longer distance than any of the few arrangements that are calculated."], "ground_state": {"method": "r²SCAN+U", "program": "dft", "energy_above_hull_meV_per_atom": 0}, "notes_on_the_results": {"notes": ["By their coarse meshes of k-points, the list's energies can be several meV off.", "Spins are opposed in 2/3 of the Mn–Mn pairs at 5.91 Å and in all at 7.31 Å. The spins form alternating (011) layers, 4.2 Å apart.", "This is the lowest state found from ten collinear starts. The list's distances and energies, per Mn, are from rougher runs with fewer k-points, on the structure relaxed from parallel spins. With the full k-points, and relaxed only where that promised a gain, this state lies 12.6 meV per Mn below parallel spins. Relaxing this order promised next to no gain, so its structure is the one to which the parallel start relaxed. The list leaves out further states, from −0.3 up.", "By our own fit to the orders' energies, the Mn–Mn pairs at 5.91 Å favour opposed spins, yet this order has 1/3 of them parallel. So a non-collinear order, which this search leaves out, is likely to be lower."]}}